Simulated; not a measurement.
{"formula": "Ta2VS6", "space_group": "Cm", "property": "altermagnetism and spin splitting", "method": {"name": "r²SCAN+rVV10", "program": "dft", "known_error": "Its classing of a given order agreed with a second analysis for all 137 antiferromagnets in our tests, so it is as sure as the calculated order and structure."}, "notes": ["These values belong to the calculated collinear order, which may well not be the real one, and another order would have others.", "The values leave out spin–orbit coupling.", "The remaining notes are on the crystal's structure and ground state.", "Without a U, the gap in r²SCAN+rVV10 of a compound with moments on an open d shell can be several times too narrow.", "r²SCAN+rVV10 can choose the wrong magnetic order, or give one to a crystal that really has none."], "caution": "The crystal's structure or ground state is in some doubt; see the notes after the results.", "structure": {"cell": {"a": 5.707, "b": 9.878, "c": 6.416, "beta": 107.26}, "sites": [["Ta", "4b", 0, 0.1667, 0], ["V", "2a", 0.5002, 0, 0.0005], ["S", "2a", 0.7457, 0, 0.7504], ["S", "2a", 0.9126, 0, 0.2508], ["S", "4b", 0.2524, 0.1644, 0.7503], ["S", "4b", 0.4193, 0.1645, 0.2506]], "relaxed_in": "r²SCAN+rVV10", "starting_structure": "a calculated one, made by putting other elements into a structure from the Materials Project or the Crystallography Open Database and relaxing it with the learned potential PET-OMat"}, "values": {"is_altermagnet": false, "largest_spin_moment_within_a_sphere_μB": 1.41}, "ground_state": {"method": "r²SCAN+rVV10", "program": "dft", "energy_above_hull_meV_per_atom": 17, "magnetic_order": "antiferromagnetic"}, "notes_on_the_results": {"notes": ["In the calculated order, spins are opposed in 2/3 of the V–V pairs at 5.71 Å and in none at 6.42 Å. The real crystal's pattern can be another.", "It isn't an altermagnet, since a translation takes one spin's atoms to the other's, which makes the two spins' bands the same at every k-point. None of the orders that were searched is one.", "The remaining notes are on the crystal's structure and ground state.", "The crystal lies 17 meV per atom above another structure of this formula, one from Alexandria in space group C2/m.", "A non-collinear magnetic order, of which none was calculated, is likely to be lower."]}}